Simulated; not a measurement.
{"formula": "Mg3PtAg2", "space_group": "P4/mmm", "property": "plasma frequency and Fermi velocity", "method": {"name": "r²SCAN", "program": "The DFT code and BoltzTraP2 26.3.1", "known_error": "In our tests on 28 metals, its plasma frequencies missed the measured ones by 13% in the median and were mostly too high, most of all in the magnets Fe and FeSn, at 1.7 and 2.6 times the measured."}, "notes": ["BoltzTraP2 interpolated the bands from 1200 irreducible k-points. The sums over the Fermi surface are at 300 K, without spin–orbit coupling. The plasma frequency is Drude's, unscreened. All electrons are taken to have one mean free path λ, which isn't calculated. Correlations that make electrons heavier are left out."], "caution": "The crystal's structure or ground state is in some doubt; see the notes after the results.", "structure": {"cell": {"a": 3.206, "c": 10.016}, "sites": [["Mg", "1a", 0, 0, 0], ["Mg", "2g", 0, 0, 0.3489], ["Pt", "1d", 0.5, 0.5, 0.5], ["Ag", "2h", 0.5, 0.5, 0.1745]], "relaxed_in": "r²SCAN", "starting_structure": "a calculated one from the Alexandria database"}, "values": {"plasma_frequency_eV": 7.42, "rms_fermi_velocity_1e5_m_per_s": 11.1, "resistivity_times_mean_free_path_1e-16_ohm_m2": 10.2, "lowest_plasma_frequency_eV": 6.75, "highest_plasma_frequency_eV": 7.73, "resistivity_times_mean_free_path_along_best_axis_1e-16_ohm_m2": 9.27, "resistivity_times_mean_free_path_along_worst_axis_1e-16_ohm_m2": 12.8}, "ground_state": {"method": "r²SCAN", "program": "dft", "energy_above_hull_meV_per_atom": 18, "magnetic_order": "none"}, "notes_on_the_results": {"notes": ["The plasma frequency is 7.73 eV in the ab plane and 6.75 along c, with a root mean square of 7.42. On their own k-mesh, these sums have 0.29 states per eV and atom at the Fermi level.", "The resistivity times λ is 9.27 × 10⁻¹⁶ Ω m² in the ab plane and 12.8 along c, with a harmonic mean of 10.2.", "The remaining notes are on the crystal's structure and ground state.", "Another structure of this formula, one from Alexandria in space group P-3m1, lies 13 meV per atom below the crystal."]}, "run_times": {"this_property": ["r²SCAN single point with band energies, 5 runs (6 atoms, 432 k-points): from 9 s (bands at 84 k-points) to 22 s (bands at 320 k-points) on 4 vCPUs (AMD EPYC), summing to 79 s.", "r²SCAN single point with band energies, 2 runs (6 atoms, 432 k-points): 7 s (bands at 462 k-points) and 11 s (bands at 1,200 k-points) on 16 vCPUs (AMD EPYC).", "BoltzTraP2, band interpolation and Boltzmann transport, 4 runs (6 atoms, 6 bands): from 13 s (198 irreducible k-points) to 28 s (1,200 irreducible k-points) on 4 vCPUs (AMD EPYC), summing to 75 s.", "Together these used 15 vCPU-minutes."]}}